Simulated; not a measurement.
{"formula": "SnTe3O8", "space_group": "Ia-3", "property": "large polarons", "method": {"name": "r²SCAN, by Fröhlich's model and Feynman's solution of it, from the band masses, the Born charges and the vibrations at Γ", "program": "dft", "known_error": "In our tests on six simple semiconductors and halides, the electrons' coupling lay within 20% of the value that follows from measurements in five (listed by Devreese, arXiv:cond-mat/0004497) and was half of it in CuCl (whose measured phonon we took from memory), and holes, edges of d or f bands and compounds of Pb, Bi or Po weren't tested."}, "notes": ["Spin–orbit coupling is left out. Where an edge is made of the levels of Sn or Te, other than s levels, it can change that carrier's mass severalfold, and the other values change with the mass.", "Masses are in electron masses, at the polar phonons' energy from each band edge, and α is the Fröhlich coupling. The model leaves out short-range forces, which can trap a carrier whatever its α.", "The remaining notes are on the crystal's structure and ground state.", "The gap in r²SCAN is typically 20 to 30% too narrow, by our tests."], "caution": "Some of these results are doubtful; see the notes after them.", "structure": {"cell": {"a": 11.256}, "sites": [["Sn", "8a", 0, 0, 0], ["Te", "24d", 0.2024, 0, 0.25], ["O", "16c", 0.1662, 0.1662, 0.1662], ["O", "48e", 0.0674, 0.1391, 0.5966]], "relaxed_in": "r²SCAN", "starting_structure": "a measured one from the Crystallography Open Database"}, "values": {"electron_frohlich_coupling": 3.97, "electron_polaron_binding_meV": 175, "electron_polaron_mass_m_e": 2.2, "hole_frohlich_coupling": 12.6, "hole_polaron_binding_meV": null, "hole_polaron_mass_m_e": null, "mean_longitudinal_polar_phonon_meV": 42}, "ground_state": {"method": "r²SCAN", "program": "dft", "energy_above_hull_meV_per_atom": 0, "magnetic_order": "none"}, "notes_on_the_results": {"notes": ["ε∞ is 4.24 and ε₀ is 64.5, and 1/ε∞ − 1/ε₀, as a mean over directions, is 0.220. The longitudinal polar modes that screen most lie between 11 and 101 meV. One mean stands for them only roughly.", "Electrons, at H: the conductivity mass is 0.86, and α uses ⟨√m⟩² = 0.86. Summed over the polar modes, α is 3.97, and with a mean phonon of 42 meV the length √(ħ/2mω) is 10.3 Å. The polaron is bound by 175 meV, and its mass is 2.2.", "Holes, at H: the conductivity mass is 8.5, and α uses ⟨√m⟩² = 8.7, over 3 bands. Summed over the polar modes, α is 12.62, and with a mean phonon of 42 meV the length √(ħ/2mω) is 3.2 Å. The polaron is bound by 824 meV, and its mass is 6000. With the band's anisotropy, the coupling is taken to add to the polaron's mass as α = 14.59 would in a round band. The bands' mixing, which is left out, would make the polaron heavier. By direction and band, the masses run from about 2.3 to 38 or more, so one mass stands for them only roughly. The polaron's binding and mass count as no value, since so strongly coupled a carrier may well trap itself and hop, which a large polaron's model doesn't describe."]}, "run_times": {"this_property": ["r²SCAN DFPT Γ-point phonons, permittivity and Born charges with their ground state (48 atoms, 3×3×3 k-mesh, further k-points of its own for the field's response): 3.2 min on 16 vCPUs (AMD EPYC).", "r²SCAN single point with band energies (48 atoms, 3×3×3 k-mesh, bands at 56 k-points): 38 s on 16 vCPUs (AMD EPYC).", "Together these used 61 vCPU-minutes."]}}